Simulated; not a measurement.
{"formula": "FrNaBr2", "space_group": "P4/nmm", "property": "spin–orbit splittings at the band edges", "method": {"name": "r²SCAN with spin–orbit coupling", "program": "dft", "known_error": "In our tests on 11 semiconductors with no atom heavier than tellurium, r²SCAN's split-off energies were typically 5% under the measured ones (in Carrier and Wei, arXiv:cond-mat/0403409), while its gaps are usually too narrow, and its spin splittings have had only one test against measurement (Sakano et al., arXiv:1205.3005)."}, "notes": ["The bands, and so the gap, were made self-consistent with spin–orbit coupling, with no atom moved.", "The crystal has an inversion, which with time reversal keeps every level twofold, so no band's spins are split.", "The remaining notes are on the crystal's structure and ground state.", "Nearly all the compounds of Fr from which the hull is built are copies of like elements' compounds, so a missing competing phase is likelier than usual.", "The gap of a halide in r²SCAN+rVV10 is typically 25 to 35% too narrow, by our tests.", "With spin–orbit coupling a gap in r²SCAN+rVV10 is usually too narrow, so it needn't be nearer the real one than the gap without."], "structure": {"origin_choice": 2, "cell": {"a": 5.397, "c": 10.394}, "sites": [["Fr", "2c", 0.25, 0.25, 0.3018], ["Na", "2c", 0.25, 0.25, 0.9128], ["Br", "2a", 0.75, 0.25, 0], ["Br", "2c", 0.25, 0.25, 0.6482]], "relaxed_in": "r²SCAN+rVV10", "starting_structure": "a guess, made by putting other elements into another crystal's structure, with its cell estimated from like compounds, by learned potentials and a fit to DFT's volumes"}, "values": {"r²SCAN_gap_without_the_coupling_eV": 4.63, "r²SCAN_gap_with_the_coupling_eV": 4.48, "valence_top_at": "Γ", "conduction_bottom_at": "Γ", "valence_spin_splitting_meV": 0, "valence_spin_splitting_coefficient_α_eV_Å": 0, "conduction_spin_splitting_meV": 0, "conduction_spin_splitting_coefficient_α_eV_Å": 0}, "ground_state": {"method": "r²SCAN+rVV10", "program": "dft", "energy_above_hull_meV_per_atom": 47, "magnetic_order": "none"}, "notes_on_the_results": {"notes": ["Without the coupling, neither edge is a threefold level that lies clear of the other bands, so no split-off energy is given."]}, "run_times": {"this_property": ["r²SCAN single point, 2 runs (8 atoms): 9 s (36 k-points) and 20 s (128 k-points) on 4 vCPUs (Intel Xeon).", "r²SCAN single point with band energies, 2 runs (8 atoms, 36 k-points): 13 s (bands at 19 k-points) and 22 s (bands at 43 k-points) on 4 vCPUs (Intel Xeon).", "r²SCAN+SOC single point with band energies (8 atoms, 36 k-points, with a search for the band edges over many further k-points): 92 s on 16 vCPUs (Intel Xeon).", "Together these used 29 vCPU-minutes."]}}